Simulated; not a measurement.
{"formula": "CuAlO2", "space_group": "P6_3/mmc", "property": "doping limits", "method": {"name": "r²SCAN supercells of the charged native defects, at one k-point, corrected for their size, and set against HSE06's band edges", "program": "VASP 6.6.1, with our DFT code for the band edges and the permittivity, and pydefect 0.10.1 for the correction", "known_error": "Where two crystals' limits differed by 0.75 eV or more, the one with the lower value had reached the higher measured carrier density in 26 of 26 p-type pairs, mostly against three oxides, and 36 of 47 n-type ones, and in wide gaps the limits can be too hopeful by 0.7 eV or more."}, "notes": ["The limits are from vacancies of Cu, Al and O; interstitial Cu, Al and O; the antisites O on Cu, O on Al, Cu on O, Al on O, Al on Cu and Cu on Al. Net charges are in brackets, with any spin. With its electrons paired, each is taken at its usual charges, or, if it has none, at growing charges of both signs, up to one that is too great for it, and beyond 4 only as far as its ions' full charges lead. Unpaired electrons are tried where one of those states has a level for them. A listed state needn't be the defect's stable one anywhere in the gap, and at a high charge may include carriers that the host traps beside it. The supercell has 96 atoms, and its images lie 9.9 Å apart. There, at one mean-value k-point, away from Γ, VASP relaxed 72 defect structures with PBEsol, and then, with r²SCAN, each defect's best at each charge that it held. A relaxation stops, often at its first step in the second functional, once it is predicted to gain under 4 meV more in the first or 8 meV in the second, and that gain is counted. One that runs out of steps may have up to 50 meV left. The size correction (after Kumagai and Oba) uses a static permittivity of 6.7 to 10.2 by axis.", "A limit is the Fermi level at which the first of these native defects costs nothing, and says nothing of whether a dopant dissolves or is shallow.", "Aligned by the mean electrostatic potential, HSE06's valence-band top lies 0.86 eV below r²SCAN's, and its conduction-band bottom 0.35 eV above r²SCAN's, whose gap is 2.28 eV with the supercell's settings. HSE06 can make a gap this wide too narrow, and both limits too hopeful. In our tests the limits were up to 0.7 eV too hopeful in main-group oxides and nitrides, and the gaps fell shortest in salts, while those of titanates and a tantalate were about right. The chemical potentials are bounded by the crystal's competing phases, calculated in our DFT code with r²SCAN at 0 K, and by O₂ at 1000 K and 1 bar, with free energies from CODATA and the NIST-JANAF tables. Any lower form of its own formula is ignored.", "The remaining notes are on the crystal's structure and ground state.", "r²SCAN puts Cu's and Ag's filled d levels too high, so such a compound's gap is typically 0.8 to 1.5 eV too narrow, and can close."], "values": {"host_band_gap_eV": 3.49, "p_type_limit_above_valence_band_eV": -1.48, "n_type_limit_below_conduction_band_eV": 1.32, "growth_for_these_limits": "the best for each doping"}, "structure": {"cell": {"a": 2.845, "c": 11.295}, "sites": [["Cu", "2c", "1/3", "2/3", 0.25], ["Al", "2a", 0, 0, 0], ["O", "4f", "1/3", "2/3", 0.0853]], "relaxed_in": "r²SCAN", "starting_structure": "a measured one from the Crystallography Open Database"}, "ground_state": {"method": "r²SCAN", "program": "our DFT code", "energy_above_hull_meV_per_atom": 0, "magnetic_order": "none"}, "notes_on_the_results": {"notes": ["p-type limit: −1.48 eV, counted from the valence-band top into the gap, and so inside the band. Only with the Fermi level there would Al on Cu (2+) cost nothing. This is in the growth that favours p-type doping most, with chemical potentials, counted from the elements at 0 K, of −0.21 eV for Cu, −6.28 eV for Al and −1.33 eV for O, in equilibrium with solid Al₂O₃ from the Materials Project and solid CuO from the Materials Project.", "In that growth, with the Fermi level at the valence-band top, the formation energies, in the order in which the donors would pin it, are 2.96 eV for Al on Cu (2+), 3.15 eV for the O vacancy (2+), 4.97 eV for interstitial Al (3+), 5.01 eV for Cu on O (3+), 2.14 eV for interstitial Cu (+), 5.04 eV for Cu on O (2+, spin 1/2), 6.26 eV for interstitial Al (2+, spin 1/2), 9.47 eV for Al on O (3+), 3.67 eV for the O vacancy (+, spin 1/2), 4.08 eV for Al on Cu (+, spin 1/2), 10.72 eV for Al on O (2+, spin 1/2), 5.52 eV for Cu on O (+) and 12.87 eV for Al on O (+). Al on Cu (2+) has 2 O at 1.77 Å, where Cu had 2 O at 1.86 Å.", "n-type limit: 1.32 eV, counted from the conduction-band bottom into the gap. With the Fermi level there, the Cu vacancy (−) costs nothing. This is in the growth that favours n-type doping most, with chemical potentials, counted from the elements at 0 K, of 0.00 eV for Cu, −5.64 eV for Al and −1.76 eV for O, in equilibrium with elemental Cu and solid Al₂O₃ from the Materials Project.", "In that growth, with the Fermi level at the conduction-band bottom, the formation energies, in the order in which the acceptors would pin it, are −1.32 eV for the Cu vacancy (−), −1.07 eV for Cu on Al (−, spin 1/2), −2.51 eV for the Al vacancy (3−), −1.37 eV for Cu on Al (2−), −1.17 eV for O on Al (5−), −0.89 eV for O on Al (4−, spin 1/2), 0.07 eV for the Al vacancy (2−, spin 1/2), 0.08 eV for interstitial O (2−), 1.21 eV for O on Cu (3−), 0.90 eV for O on Cu (2−, spin 1/2), 2.03 eV for O on Al (3−), 1.37 eV for O on Al (2−, spin 1/2), 1.04 eV for interstitial O (−, spin 1/2), 2.05 eV for O on Cu (−), 7.82 eV for Cu on O (3−), 7.32 eV for Cu on O (2−, spin 1/2), 4.26 eV for O on Al (−, spin 1), 13.68 eV for Al on O (3−), 13.33 eV for Al on O (2−, spin 1/2), 7.07 eV for Cu on O (−) and 13.53 eV for Al on O (−). Where a defect costs more at a greater charge, by these energies it never takes that charge with the Fermi level in the gap. Around the Cu vacancy (−), its 2 nearest O (at first 1.86 Å away) move about 0.05 Å outwards.", "O on Cu (+), O on Al (+), O on Al (3+), O on Al (2+), Al on O (5+) and Al on O (4+) are left out, since each doesn't hold that charge here, and takes electrons from the valence band or from distant atoms. Whether a defect holds a charge was tested only in PBEsol or r²SCAN, so a state that is left out might be held with the Fermi level between r²SCAN's band edge and HSE06's. The p-type limit lies beyond r²SCAN's own band edge, so such a state could pin the Fermi level sooner. A hole or an electron in a wide orbital that is made of a band's own states is taken to move with that band's edge from r²SCAN to HSE06. The formation energies above include that change, which is 0.86 eV for the Al vacancy (2−, spin 1/2) and 0.86 eV for O on Al (−, spin 1). Far inside a band, a charge state that wasn't calculated can form first. So may one that the defect doesn't hold at the band's edge. Such a limit can therefore be too hopeful, by up to about 1 eV."]}, "run_times": {"this_property": ["Our DFT code, r²SCAN single point (8 atoms, 128 k-points): 3 s on 4 vCPUs (AMD EPYC 9R45).", "Our DFT code, HSE06 single point with band energies (8 atoms, 128 k-points, bands at 4 k-points): 19 s on 16 vCPUs (Intel Xeon).", "Our DFT code, r²SCAN single point with band energies (8 atoms, 300 k-points, bands at 4 k-points): 5 s on 4 vCPUs (Intel Xeon 6975P-C).", "Our DFT code, r²SCAN DFPT Γ-point phonons, permittivity and Born charges with their ground state (8 atoms, 300 k-points, further k-points of its own for the field's response): 28 s on 4 vCPUs (AMD EPYC 9R45).", "pydefect, finite-size charge corrections, 110 runs: 2 to 3 s each on 4 vCPUs, summing to 3.8 min.", "Its runs, timed or not, include those on the perfect crystal, and any on an element, but not those behind its hull of competing phases."]}}